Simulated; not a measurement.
{"formula": "KNa2NpO4", "space_group": "Fmmm", "property": "band gap", "method": {"name": "HSE06, without phonons or spin–orbit coupling", "program": "dft", "known_error": "We have no test on such magnets, and in our tests on four magnetic dioxides of actinides HSE06 missed the measured gap by 0.3 eV on average."}, "notes": ["Whether the gap is direct is judged in the zone of the magnetic cell, which is twice as large as the crystal's primitive cell and folds its bands.", "Spin–orbit coupling, which is left out, splits a partly filled f shell, and may change this gap markedly.", "The remaining notes are on the crystal's structure and ground state.", "A partly filled 5f shell has several states in r²SCAN, and a calculation can end in one that is up to 0.1 eV per atom above the lowest, with another gap and another ranking of the magnetic orders.", "The ground state's moments on neptunium are the spins alone, without the orbital moments that spin–orbit coupling brings. The real moments on neptunium, and their order, may be quite different, or they may vanish.", "r²SCAN puts the filled 5f levels of neptunium too high and the empty ones too low, so the real gap may be much wider than r²SCAN's, as it was by 1.5 to 2 eV in our tests of three dioxides.", "r²SCAN can choose the wrong magnetic order, or give one to a crystal that really has none."], "caution": "The crystal's structure or ground state is in some doubt; see the notes after the results.", "values": {"band_gap_eV": 3.31, "gap_type": "indirect, but nearly direct", "least_direct_gap_eV": 3.32, "band_gap_with_spin_orbit_eV": null}, "structure": {"cell": {"a": 7.073, "b": 9.531, "c": 13.544}, "sites": [["K", "8i", 0, 0, 0.1121], ["Na", "8e", 0.25, 0.25, 0], ["Na", "8f", 0.25, 0.25, 0.25], ["Np", "8i", 0, 0, 0.3678], ["O", "8d", 0.25, 0, 0.25], ["O", "8g", 0.304, 0, 0], ["O", "16m", 0, 0.2065, 0.3719]], "relaxed_in": "r²SCAN", "starting_structure": "a calculated one, made by putting other elements into a structure from the Materials Project or the Crystallography Open Database and relaxing it with the learned potential PET-OMat"}, "ground_state": {"method": "r²SCAN", "program": "dft", "energy_above_hull_meV_per_atom": 18, "band_gap_eV": 1.24, "band_gap_with_spin_orbit_eV": 1.09, "magnetic_order": "antiferromagnetic", "kind_of_order_is_decided_in_this_method": false}, "notes_on_the_results": {"notes": ["HSE06 with spin–orbit coupling isn't set up here for magnets. The change that the coupling makes in r²SCAN would leave a gap of 3.17 eV, but what it does to this partly filled shell there needn't hold in HSE06.", "The remaining notes are on the crystal's structure and ground state.", "The magnetic order is undecided, since the lowest states are too close to rank with confidence.", "The gap depends on the order: in r²SCAN and on the same k-points, another state, with a net moment of 2.0 μB per formula unit, has a gap that is 0.15 eV narrower.", "In its magnetic order, a distortion strains the crystal by up to 0.3% and shifts atoms by up to 0.01 Å, which is averaged out in the structure that is given.", "The ground state's band edges weren't searched for again with spin–orbit coupling, so its gap with that may be too wide."]}, "run_times": {"this_property": ["HSE06 single point with band energies, 2 runs (32 atoms, 18 k-points, bands at 8 k-points, spin-polarised): 16 to 33 min each on 16 vCPUs.", "PBEsol+U single point, 2 runs (32 atoms, 6 k-points, spin-polarised): 26 to 53 s each on 4 vCPUs (Intel Xeon).", "PBEsol+U search for the lowest filling of the orbitals (32 atoms, 6 k-points, spin-polarised, light settings): 6.2 min on 4 vCPUs (Intel Xeon).", "Together these used 14 vCPU-hours."]}}